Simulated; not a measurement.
{"formula": "MgZrRuRh", "space_group": "P4mm", "property": "relaxed structure and formation energy", "method": {"name": "r²SCAN", "program": "dft", "known_error": "On alloys and other crystals with few anions or none in our tests, it missed measured formation enthalpies by 0.05 eV per atom and volumes by 1.5% on average. Its competing phases and elements may have used any of our builds. Put on one zero, their energies agreed within 0.13 meV per atom in nine of ten, but about one magnetic run in fifty ended in another state."}, "notes": ["A learned potential took the relaxation's first steps, and DFT finished it. No distortion of lower symmetry was looked for, except any that an order of spins or orbitals brings, so the crystal may be unstable against one.", "The hull is built from a list of measured and predicted phases of these elements, in the same method. Most of those were relaxed by a learned potential and then loosely by DFT, which in a few left the potential's cell as it was.", "In our tests the cohesive energies of 22 transition metals missed by 0.4 eV per atom on average, and a compound carries its elements' errors in proportion.", "The states at the Fermi level are averaged over about 0.1 eV.", "Our list of phases has no other structure of this formula, so none was compared."], "values": {"formation_energy_eV_per_atom": -0.599, "energy_above_hull_meV_per_atom": 51, "cohesive_energy_eV_per_atom": 5.38, "band_gap_eV": 0.0, "states_at_fermi_level_per_eV_per_atom": 0.43, "unenhanced_sommerfeld_coefficient_mJ_per_K2_per_mol_of_atoms": 1.02, "density_g_per_cm3": 8.2, "volume_Å3_per_atom": 16.18, "magnetic_order": "none", "dimensions_of_bonding": 3, "is_polar": true, "nearest_neighbours_Å": {"Zr–Ru": 2.73, "Mg–Rh": 2.75}, "neighbours": {"Mg": "4 Rh at 2.75 Å, 4 Ru at 2.77 Å, 2 Zr at 3.09 and 3.17 Å and 4 Mg at 3.22 Å", "Zr": "4 Ru at 2.73 Å, 4 Rh at 2.80 Å, 2 Mg at 3.09 and 3.17 Å and 4 Zr at 3.22 Å", "Ru": "4 Zr at 2.73 Å, 4 Mg at 2.77 Å, 2 Rh at 3.12 and 3.14 Å and 4 Ru at 3.22 Å", "Rh": "4 Mg at 2.75 Å, 4 Zr at 2.80 Å, 2 Ru at 3.12 and 3.14 Å and 4 Rh at 3.22 Å"}, "lowest_mixture_of_other_formulas": [{"formula": "Mg2ZrRh3", "space_group": "P-3m1", "share_of_atoms": 0.5, "formation_energy_eV_per_atom": -0.762, "structure_is_by_analogy": true}, {"formula": "MgZr5Ru6", "space_group": "Immm", "share_of_atoms": 0.4, "formation_energy_eV_per_atom": -0.643, "structure_is_from": "Alexandria"}, {"formula": "Mg3Ru2", "space_group": "P4_132", "share_of_atoms": 0.083, "formation_energy_eV_per_atom": -0.138, "structure_is_from": "the Materials Project"}, {"formula": "Ru", "share_of_atoms": 0.017}], "energy_above_that_mixture_meV_per_atom": 51}, "structure": {"cell": {"a": 3.217, "c": 6.254}, "sites": [["Mg", "1a", 0, 0, 0], ["Zr", "1a", 0, 0, 0.4933], ["Ru", "1b", 0.5, 0.5, 0.2518], ["Rh", "1b", 0.5, 0.5, 0.7532]], "relaxed_in": "r²SCAN", "before_relaxation": {"source": "a calculated one from the Alexandria database", "space_group": "P4mm", "cell": {"a": 3.243, "c": 6.295}, "sites": [["Mg", "1a", 0, 0, 0], ["Zr", "1a", 0, 0, 0.4914], ["Ru", "1b", 0.5, 0.5, 0.2507], ["Rh", "1b", 0.5, 0.5, 0.7536]]}}, "notes_on_the_results": {"notes": ["The formation energy is relative to hcp Mg, ω-Zr (lower in r²SCAN than its usual form), hcp Ru and fcc Rh.", "No lower state came from starting with parallel or opposed spins."]}, "run_times": {"relaxation_and_ground_state": ["The learned potential PET-MAD, first guess at the structure, which DFT may not use (4 atoms): 14 s on 4 vCPUs (AMD EPYC).", "r²SCAN single point, 10 runs: from 6 s (4 atoms, 512 k-points, light settings) to 26 s (8 atoms, 256 k-points, spin-polarised, light settings) on 4 vCPUs (AMD EPYC), summing to 2.1 min.", "r²SCAN relaxation (4 atoms, 576 k-points, 6 steps): 13 s on 4 vCPUs (AMD EPYC).", "r²SCAN relaxation (4 atoms, 3,150 k-points, 5 steps): 12 s on 16 vCPUs (AMD EPYC).", "r²SCAN single point with band energies (4 atoms, 648 k-points, bands at 306 k-points): 12 s on 4 vCPUs (AMD EPYC).", "Together these used 14 vCPU-minutes."]}}